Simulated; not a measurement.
{"fragment": "Pt(CH2CHCH2)2", "formula": "PtC6H10", "covered_by": "Si*, 25 in the cell, or 15.8 a nm²", "face": "PtSi(011)", "about": "Part of a network of reactions for the thermal atomic layer deposition of PtSi on itself. The slab was cut from the crystal at rev-vdW-DF2's lattice (a = 5.657, b = 3.626, c = 5.967 Å), and is 8.2 Å thick, with its lowest 50% of atoms held and Si outermost. In rev-vdW-DF2 it had the lowest surface energy of 37 endings of 9 low-index faces that aren't polar, each in its smallest cell, at chemical potentials midway between those of the film's equilibria with its two neighbouring solids. In rev-vdW-DF2's tests of this slab with Cl, CO and an adatom, a finer k-mesh than the energies' moved an energy of adsorption by up to 0.02 eV (1.4%), and more held layers by 0.11 eV (9.7%), where the percentages are of those energies' mean size.", "method": "Plane-wave PAW DFT in our DFT code. rev-vdW-DF2 made the structures and vibrations, from starts that learned potentials proposed, and r²SCAN+rVV10, optB88-vdW and RPBE are single points on those structures. optB88-vdW is close kin to rev-vdW-DF2, so their agreement shows little. RPBE has no dispersion, so it binds large fragments too weakly, to the slab and to each other. A star marks what is adsorbed. Energies are electronic, with no zero-point energy unless they say so. PET-MAD ran with D3 dispersion. The slab is Pt48Si48, with its lowest 48 atoms held, in a cell of 1.58 nm² by 27.5 Å, with a dipole correction. Its k-mesh is 2×2 shifted for structures and 2×2 shifted for energies, which are extrapolated from a Gaussian smearing of 0.2 eV. Each energy had a search for lower electronic states. rev-vdW-DF2's also tested for a magnet, and the other methods have spin only where it found one. In a bond or a structure the slab's atoms are marked (s) and the layer's (l), and z is from the slab's highest atom under the layer alone. Atoms count as bonded within 1.22 times the sum of their covalent radii plus 0.1 Å, and hollows of different stacking aren't told apart. Wavenumbers are with the slab held still, so by the reduced mass the stretch of a bond to one of its atoms is too low, by up to about half where that atom is much the lighter. The layer is held still too, so the stretch of a heavy atom's bond to one of its light atoms can be several times too low. The layer serves as the surface. Its atoms stay near their places in the lowest arrangement found in which all touch the slab, and none of the slab's moves by over about 1.8 Å. Each energy is taken against that layer alone. Whatever the equation names is added to the whole layer. Whether such a layer would form, or last at a process's temperature, isn't tested here.", "the_layer_alone_in_rev-vdW-DF2": {"copies_by_their_bonds": {"Si to 1 Pt and 1 Si": 13, "Si to 1 Si": 7, "Si to 1 Pt and 2 Si": 2, "Si to 2 Pt and 1 Si": 2, "no bond to the slab": 1}, "contacts_of_bonding_length_between_copies": {"Si–Si": 39}, "it_rebuilds_the_face": "It moves atoms of the slab by up to about 0.8 Å."}, "known_errors": ["Against 9 binding energies of H, O and small molecules on Ru, Rh and Ir, derived from measurements, the mean absolute error was 0.33 eV (29% of the mean size) in rev-vdW-DF2, 0.49 (43%) in r²SCAN+rVV10, 0.33 (29%) in optB88-vdW and 0.29 (25%) in RPBE. In rev-vdW-DF2, all of them were too strong. RPBE's error is mostly that of NH₃ and two alkanes, which it binds too weakly or not at all. In rev-vdW-DF2, 7 differences between them of over 0.2 eV (0.61 on average) were 25% off, and 100% had the right sign. So rev-vdW-DF2 missed our pass mark (0.2 eV and 25%, with differences under 50% off and 85% right in sign). Trends between faces are barely tested. No measured case had a halogen, a precursor or a large ligand, or was on Mo or a compound.", "In all 26 whole reactions that were checked against tabulated enthalpies (of metal halides, carbonyls and RuO₄), all four methods put the way from the gaseous precursor to the film too far uphill, by a mean 1.6 to 1.9 eV a molecule (47% to 57% of the mean size). Their spread doesn't show this error, and how it's shared among the steps is unknown.", "That check is of clean faces. Among spectators only two values were checked, water's binding among O on Ru and CO's barrier to burning among O on Rh (with 0.44 of a layer, against the measured 0.5), and the mean absolute error was 0.18 eV (20% of the mean size) in rev-vdW-DF2, 0.33 (37%) in r²SCAN+rVV10, 0.18 (21%) in optB88-vdW and 0.27 (30%) in RPBE. These are too few for a pass.", "A lower arrangement may exist. A fragment that is no step's reactant has seldom had such a start.", "Of 161 random states and tops on covered faces, a search twice as long from another seed found one lower by over 0.1 eV for 29 (18%), by 1.12 eV at most, and only a higher one for 25. It found one for 1 of the 2 that had none.", "In 14 random cases with no spin in the narrower cells, VASP's r²SCAN+rVV10 gave the saddles' heights over their two ends within 0.008 eV of this program's on average (1.0% of their mean size), and 0.04 eV at worst."], "search": "The learned potential PET-MAD relaxed 112 starts, and then 96 changes to the lowest. The starts brought the free molecule down onto the layer, and as that could bond its centre to the surface, 72 more were docked. Another learned potential relaxed the lowest again, with more starts. DFT relaxed 6 of the proposed structures. The given state is from one that was taken from the path of a step.", "reaction": "Pt(CH2CHCH2)2(g) → Pt(CH2CHCH2)2*", "its_energy_eV": {"covered": {"rev-vdW-DF2": -2.95, "r²SCAN+rVV10": -3.28, "optB88-vdW": -3.15, "RPBE": -1.56, "range": "1.72 eV, 63% of their mean size (0.33 eV without RPBE)", "signs": "agree"}, "clean": {"rev-vdW-DF2": -3.88, "r²SCAN+rVV10": -4.45, "optB88-vdW": -3.94, "RPBE": -2.41}}, "rise_from_the_clean_face_eV": {"rev-vdW-DF2": 0.93, "r²SCAN+rVV10": 1.17, "optB88-vdW": 0.79, "RPBE": 0.85, "range": "0.38 eV, 41% of their mean size (0.38 eV without RPBE)", "signs": "agree"}, "in_rev-vdW-DF2": {"bonded": "Pt to 3 Si; C to 1 Si", "bonded_on_the_clean_face": "Pt to 2 Pt and 1 Si; C to 1 Si (×2)", "bonds_to_the_slab_Å": {"Pt1–Si(l)": [2.34, 2.4, 2.44], "C2–Si(l)": [1.94]}, "own_bonds_Å": {"Pt1–C5": 2.42, "C2–C5": 1.49, "Pt1–C7": 2.25, "C5–C7": 1.4, "Pt1–C10": 2.15, "C10–C13": 1.5, "C13–C15": 1.34}, "bader_charge_e": -1.42, "bader_charges_e": {"Pt1": -0.67, "C2": -0.6, "C5": -0.05, "C7": -0.09, "C10": -0.13, "C13": -0.04, "C15": -0.07}, "work_function_eV": {"the_layer_alone": 4.58, "with_it": 4.14}, "structure_Å": "Pt1 0.00 0.00 3.36; C2 3.25 0.35 4.28; H3 4.06 -0.15 4.85; H4 3.34 1.43 4.46; C5 1.95 -0.17 4.78; H6 1.90 -1.25 4.96; C7 0.94 0.64 5.30; H8 1.09 1.73 5.33; H9 0.21 0.25 6.01; C10 -0.93 -1.54 4.54; H11 -1.22 -2.38 3.89; H12 -0.12 -1.95 5.18; C13 -2.10 -1.19 5.41; H14 -2.51 -2.05 5.97; C15 -2.69 -0.01 5.58; H16 -2.34 0.89 5.07; H17 -3.55 0.10 6.25; Si(l) 0.01 -1.30 1.34; Si(l) -2.01 0.15 2.16; Si(l) 1.02 1.73 1.96; Si(l) 3.73 0.08 2.43"}, "notes": ["Pt(CH2CHCH2)2* is bound differently on the clean face (Pt to 2 Pt and 1 Si; C to 1 Si (×2)), so the two faces' values are of unlike states."], "doubts": ["Some of these results are doubtful; see the notes after them."], "notes_on_the_results": {"doubts": ["Pt(CH2CHCH2)2* moves an atom of the slab or the layer by 0.85 Å, so it doesn't simply lie on the face as that was cut."]}, "run_times": ["a search for a fragment's layers with the learned potential PET-MAD (124 atoms): 2,722 s on 16 vCPUs (AMD EPYC).", "anneals by molecular dynamics, and relaxations with a learned potential, and not DFT (121 atoms): 119 s on one shared H100.", "relaxations with a learned potential, and not DFT, 2 runs (121 to 138 atoms): 1 to 23 s each on one shared H100.", "rev-vdW-DF2 relaxation of a slab in our DFT code, 11 runs (121 to 138 atoms): 138 to 1,092 s each on 16 vCPUs (AMD EPYC, Intel Xeon).", "rev-vdW-DF2 single point on a slab in our DFT code, with a search for lower electronic states, 4 runs (121 to 138 atoms): 43 to 530 s each on 16 vCPUs (AMD EPYC, Intel Xeon).", "a search for a fragment's poses with the learned potential PET-MAD (138 atoms): 1,920 s on 16 vCPUs (AMD EPYC).", "r²SCAN+rVV10 single point on a slab in our DFT code, with a search for lower electronic states, 2 runs (121 to 138 atoms): 398 to 776 s each on 16 vCPUs (Intel Xeon).", "optB88-vdW single point on a slab in our DFT code, with a search for lower electronic states, 2 runs (121 to 138 atoms): 41 to 105 s each on 16 vCPUs (AMD EPYC, Intel Xeon).", "RPBE single point on a slab in our DFT code, with a search for lower electronic states, 2 runs (121 to 138 atoms): 53 to 62 s each on 16 vCPUs (AMD EPYC, Intel Xeon).", "rev-vdW-DF2 force constants of an adsorbate by finite differences in our DFT code, 3 runs (138 atoms): 1,286 to 1,486 s each on 16 vCPUs (Intel Xeon)."]}